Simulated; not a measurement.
{"material": "amorphous SiO₂/largely crystalline HfO₂ with an oxide layer of 50% Dy and 50% Ti", "family": "dipole layers between amorphous silica and largely crystalline hafnia", "design": {"dopant": "Dy", "codopant": "Ti", "share": 50}, "added_cations_1e14_per_cm2": {"Dy": 3.63, "Ti": 3.63}, "method": "Learned potentials made this structure. NEP89 quenched the two films, and PET-MAD relaxed them, and then, with every mass set to 25 u, melted the middle of the stack at 5000 K, held it at 3200 K for 4.5 ps, cooled it to 1400 K in 9 ps and then to 100 K, and relaxed it. r²SCAN in our DFT code at 500 eV (PAW, Γ point, dipole correction) then relaxed it for up to 12 steps, towards 0.12 eV/Å. Atoms tagged 0 stayed where the potentials put them, and those tagged 2 moved as one body. The undoped stacks' and crystalline oxides' values were calculated beforehand in our DFT code, with the same PAW files. A threshold shift is the vacuum step of a blank, which is the same stack with a layer of HfO₂, less this stack's. The learned potential is poor for open 4f shells, so it melted Y in place of Dy, and only the DFT relaxation tells the two apart. There Dy is trivalent, with its 4f electrons held in the core, so their levels are left out of the gap.", "check_against_measurements": "This method missed its check: for six elements, differences between mean shifts were 0.32 V off, where 0.25 was allowed and predicting no change gives 0.44. That supports a large change's direction, and not its size. The other quantities are unchecked. Measured with Dy alone, in other stacks: about −0.25 V from a 1 nm cap, of which an unknown share reached the interface (Van Elshocht et al., Journal of Vacuum Science and Technology B 27, 209, 2009). Measured with Ti alone, in other stacks: about +0.25 V for 1 nm of its oxide (Maeng et al., Applied Physics Letters 96, 082905, 2010).", "limits": "There is no silicon channel, gate metal or fixed charge, and the layer was put at the interface by hand. The potentials have no explicit long-range electrostatics. PET-MAD's energies favour large dipoles more than r²SCAN's do, so it probably exaggerates differences between layers. The slab's free faces can set its gap. The melt's height is fixed by an assumed volume for each oxide, which the added thickness mostly repeats.", "note": "This is one small glass. Its step scatters from glass to glass by 0.6 to 1.2 V, depending on the layer, so only the mean of many is a prediction. A state's shares are as our DFT code divides it among the atoms, and another division would give other shares.", "caution": "Some of these results are doubtful; see the notes after them.", "zero_of_the_shifts": "The blank only adds HfO₂ to HfO₂, which should shift nothing, yet its vacuum step lies 0.26 ± 0.05 V from that of the stack with no layer, for an unknown cause. So the zero of these shifts is unsure by about that much, and those from the blank were mostly more negative than the measured ones. This layer's mean shift is negative from the blank and positive from the stack with no layer, so the calculation doesn't show which way it moves a threshold.", "threshold_shift_of_all_cells_V": {"mean": -0.219, "standard_error": 0.068, "cells": 127, "mean_from_the_stack_with_no_layer": 0.053}, "r2SCAN": {"vacuum_step_hafnia_less_silica_eV": -1.693, "slab_gap_eV": 3.151, "highest_filled_state_shares": {"Si": 0.02, "O": 0.96, "Hf": 0.01, "Ti": 0.01, "Dy": 0.01}, "lowest_empty_state_shares": {"Si": 0.0, "O": 0.2, "Hf": 0.04, "Ti": 0.76, "Dy": 0.0}, "threshold_shift_V": 0.452, "largest_force_left_eV_per_angstrom": 0.082, "dopants": {"Dy": {"effective_coordination_number": 5.66, "oxygen_bond_angstrom": 2.274, "share_of_its_oxygens_on_Si": 0.5, "share_of_its_oxygens_on_Hf": 0.56}, "Ti": {"effective_coordination_number": 4.63, "oxygen_bond_angstrom": 1.871, "share_of_its_oxygens_on_Si": 0.28, "share_of_its_oxygens_on_Hf": 0.61}}, "Si_O_Si_bridges": 40, "oxygens_on_one_Si": 16, "O_O_bonds": 0}, "structure_from_the_learned_potentials": {"cell_angstrom": [10.5, 10.5, 29.0], "elements": "Si Si O O O O Si Si O Si Si Si O O Si O O O O O Si Si Si O Si Si O O Si Si O Si O O O O O Si Si O O O O O O O O O O O Si O Si O O O Si O O O Si O O O O O O O O Si Si O O O O O Hf Hf Hf O O O Hf O O O O O Hf O Hf O Hf O O O O Hf O O Hf O Hf Hf Hf O O Hf Hf O Hf O O O O O Hf O O O O O Hf Hf Hf O Hf O Hf O O O O O O Hf O O O O O Hf O Hf Ti Ti Ti O O Dy Dy O O O O O Ti O O O O Dy O Dy O O", "tags": "1110111010001000001010101001111100010000111001100100101001011110011001011121111112121222212121211222122211121122221211122121211222111122222211211111111111111111111111", "positions_angstrom": [[1.377, 0.538, 11.908], [8.491, 0.675, 9.201], [2.4, 5.827, 9.575], [2.651, 1.291, 7.23], [2.143, 0.692, 13.364], [9.723, 7.594, 10.631], [8.002, 8.734, 14.153], [8.625, 1.405, 6.12], [8.293, 8.004, 12.729], [2.862, 2.906, 7.16], [1.826, 6.92, 8.513], [10.411, 3.842, 6.071], [4.685, 7.859, 13.437], [6.499, 3.457, 7.394], [7.624, 4.631, 7.438], [4.256, 3.054, 6.239], [7.015, 5.874, 6.614], [8.949, 10.359, 5.698], [5.003, 0.409, 10.943], [7.37, 8.236, 5.572], [0.111, 8.914, 10.247], [3.783, 0.12, 7.267], [3.586, 4.692, 9.726], [3.461, 9.398, 6.236], [8.244, 7.4, 11.264], [7.291, 8.768, 8.778], [8.755, 1.414, 7.764], [6.259, 2.348, 13.646], [6.667, 6.083, 15.25], [6.771, 4.9, 10.308], [1.003, 4.097, 18.187], [3.253, 8.01, 12.717], [2.096, 7.242, 5.367], [6.136, 8.044, 7.888], [7.091, 1.838, 5.634], [3.274, 4.011, 11.155], [9.135, 4.276, 6.983], [0.604, 6.722, 5.854], [6.324, 7.329, 6.425], [3.176, 3.6, 8.619], [0.249, 1.716, 11.96], [0.664, 9.582, 11.65], [8.225, 1.573, 10.479], [7.843, 4.937, 9.002], [9.776, 2.42, 5.489], [7.262, 8.204, 10.267], [1.28, 8.268, 9.296], [1.421, 3.504, 6.654], [3.222, 7.095, 7.69], [7.566, 5.943, 11.284], [3.409, 7.758, 6.212], [8.639, 8.682, 7.819], [6.992, 3.71, 13.13], [4.869, 7.239, 5.703], [3.355, 8.936, 11.373], [10.0, 7.893, 5.589], [8.78, 8.806, 6.171], [2.397, 0.727, 10.669], [7.026, 10.352, 9.026], [6.611, 3.716, 11.489], [1.873, 1.24, 14.888], [0.911, 4.28, 13.153], [5.211, 5.118, 9.746], [5.224, 0.85, 7.043], [3.758, 9.966, 8.728], [2.861, 2.414, 15.432], [2.569, 6.618, 12.231], [0.204, 5.249, 5.234], [0.657, 6.54, 7.472], [3.68, 10.235, 10.378], [5.748, 2.313, 6.522], [9.736, 10.123, 9.572], [3.43, 4.003, 17.872], [9.462, 8.941, 14.869], [7.881, 2.54, 23.761], [1.06, 9.542, 19.96], [7.501, 5.852, 18.416], [4.817, 4.266, 19.57], [4.785, 7.842, 19.64], [0.299, 1.896, 14.808], [0.101, 9.34, 17.624], [2.631, 6.045, 23.754], [10.071, 7.801, 19.353], [10.323, 2.543, 23.704], [4.732, 9.809, 15.743], [7.883, 6.039, 23.756], [2.624, 9.544, 23.758], [10.276, 7.796, 21.747], [9.027, 7.792, 23.333], [8.598, 3.384, 13.215], [6.44, 9.54, 22.233], [0.729, 2.539, 20.151], [9.028, 0.789, 23.336], [1.026, 6.062, 20.031], [7.554, 4.287, 21.944], [5.071, 6.054, 15.769], [8.41, 7.71, 18.149], [3.775, 0.791, 23.334], [5.027, 0.79, 21.749], [7.556, 0.788, 21.948], [2.129, 9.925, 17.978], [5.027, 7.789, 21.747], [3.775, 7.793, 23.331], [3.777, 4.292, 23.335], [10.178, 0.587, 19.698], [6.109, 9.631, 20.095], [8.989, 6.088, 19.855], [1.191, 6.045, 22.228], [7.38, 9.428, 18.396], [6.035, 0.942, 18.014], [6.441, 6.039, 22.232], [7.555, 7.792, 21.946], [5.027, 4.291, 21.75], [10.278, 0.791, 21.748], [3.296, 1.127, 18.087], [10.324, 6.044, 23.701], [2.064, 5.854, 18.061], [6.09, 4.16, 18.045], [6.103, 2.539, 20.069], [2.305, 7.796, 21.939], [2.306, 0.795, 21.942], [0.856, 1.212, 18.105], [6.44, 2.537, 22.234], [3.66, 4.331, 15.741], [1.188, 9.545, 22.228], [8.651, 1.188, 18.57], [4.776, 0.86, 19.582], [10.319, 9.545, 23.703], [1.192, 2.544, 22.23], [2.63, 2.544, 23.759], [6.972, 7.666, 14.907], [0.378, 6.817, 17.66], [6.145, 5.969, 20.051], [8.909, 9.473, 19.852], [5.066, 9.54, 23.701], [9.028, 4.289, 23.331], [5.072, 2.54, 23.707], [5.073, 6.044, 23.707], [7.876, 9.541, 23.766], [2.306, 4.294, 21.944], [5.942, 7.899, 18.078], [10.188, 4.437, 19.691], [10.278, 4.29, 21.745], [4.17, 8.05, 15.392], [2.188, 2.583, 18.659], [2.574, 4.865, 12.569], [10.316, 2.89, 13.257], [7.659, 5.656, 16.419], [3.776, 4.517, 13.804], [0.733, 8.042, 15.772], [6.261, 0.768, 15.512], [2.42, 8.297, 14.179], [6.71, 5.054, 13.977], [7.722, 2.298, 16.399], [8.524, 3.936, 18.691], [3.655, 9.482, 19.366], [7.302, 2.534, 18.096], [7.755, 10.051, 16.55], [2.291, 5.642, 16.014], [2.71, 8.124, 17.047], [1.617, 10.471, 15.886], [9.667, 0.592, 16.448], [3.484, 2.636, 20.009], [6.734, 0.965, 11.879], [3.679, 6.165, 19.3], [7.27, 10.162, 13.782]]}, "structure_after_r2SCAN": {"cell_angstrom": [10.5, 10.5, 29.0], "elements": "Si Si O O O O Si Si O Si Si Si O O Si O O O O O Si Si Si O Si Si O O Si Si O Si O O O O O Si Si O O O O O O O O O O O Si O Si O O O Si O O O Si O O O O O O O O Si Si O O O O O Hf Hf Hf O O O Hf O O O O O Hf O Hf O Hf O O O O Hf O O Hf O Hf Hf Hf O O Hf Hf O Hf O O O O O Hf O O O O O Hf Hf Hf O Hf O Hf O O O O O O Hf O O O O O Hf O Hf Ti Ti Ti O O Dy Dy O O O O O Ti O O O O Dy O Dy O O", "tags": "1110111010001000001010101001111100010000111001100100101001011110011001011121111112121222212121211222122211121122221211122121211222111122222211211111111111111111111111", "positions_angstrom": [[1.321, 0.611, 11.782], [8.493, 0.679, 9.187], [2.378, 5.813, 9.562], [2.651, 1.291, 7.23], [2.135, 0.849, 13.192], [9.727, 7.596, 10.607], [7.888, 8.998, 13.97], [8.625, 1.405, 6.12], [8.303, 8.092, 12.679], [2.862, 2.906, 7.16], [1.826, 6.92, 8.513], [10.411, 3.842, 6.071], [4.648, 7.914, 13.455], [6.499, 3.457, 7.394], [7.624, 4.631, 7.438], [4.256, 3.054, 6.239], [7.015, 5.874, 6.614], [8.949, 10.359, 5.698], [4.899, 0.664, 10.813], [7.37, 8.236, 5.572], [0.111, 8.922, 10.227], [3.783, 0.12, 7.267], [3.606, 4.72, 9.682], [3.461, 9.398, 6.236], [8.246, 7.432, 11.24], [7.291, 8.768, 8.778], [8.755, 1.414, 7.764], [6.101, 2.569, 13.532], [6.644, 6.291, 14.994], [6.756, 4.969, 10.251], [0.772, 4.34, 17.754], [3.254, 8.118, 12.678], [2.096, 7.242, 5.367], [6.136, 8.044, 7.888], [7.091, 1.838, 5.634], [3.349, 4.035, 11.113], [9.135, 4.276, 6.983], [0.604, 6.722, 5.854], [6.324, 7.329, 6.425], [3.176, 3.6, 8.619], [0.177, 1.768, 11.794], [0.658, 9.613, 11.621], [8.24, 1.663, 10.395], [7.843, 4.937, 9.002], [9.776, 2.42, 5.489], [7.243, 8.205, 10.257], [1.285, 8.276, 9.285], [1.421, 3.504, 6.654], [3.222, 7.095, 7.69], [7.571, 5.972, 11.253], [3.409, 7.758, 6.212], [8.639, 8.682, 7.819], [6.932, 3.859, 13.014], [4.869, 7.239, 5.703], [3.409, 9.081, 11.37], [10.0, 7.893, 5.589], [8.78, 8.806, 6.171], [2.296, 0.767, 10.512], [7.026, 10.352, 9.026], [6.58, 3.754, 11.37], [1.836, 1.424, 14.695], [0.85, 4.407, 12.871], [5.21, 5.209, 9.675], [5.224, 0.85, 7.043], [3.758, 9.966, 8.728], [2.851, 2.559, 15.253], [2.587, 6.747, 12.111], [0.204, 5.249, 5.234], [0.657, 6.54, 7.472], [3.64, 10.341, 10.328], [5.748, 2.313, 6.522], [9.723, 10.126, 9.566], [3.19, 4.214, 17.602], [9.352, 9.395, 14.604], [7.628, 2.795, 23.337], [0.79, 9.796, 19.594], [7.32, 5.942, 18.043], [4.567, 4.498, 19.184], [4.514, 8.111, 19.187], [0.277, 2.114, 14.579], [-0.184, 9.58, 17.312], [2.378, 6.3, 23.33], [9.778, 8.02, 18.93], [10.07, 2.798, 23.28], [4.404, 10.1, 15.421], [7.63, 6.294, 23.332], [2.372, 9.799, 23.334], [10.024, 8.05, 21.323], [8.775, 8.047, 22.909], [8.511, 3.456, 13.109], [6.188, 9.795, 21.809], [0.497, 2.786, 19.738], [8.776, 1.044, 22.912], [0.787, 6.305, 19.619], [7.301, 4.541, 21.52], [5.105, 6.204, 15.61], [8.001, 7.901, 17.837], [3.522, 1.046, 22.91], [4.774, 1.045, 21.325], [7.303, 1.042, 21.524], [1.871, 10.146, 17.718], [4.774, 8.044, 21.323], [3.522, 8.048, 22.907], [3.524, 4.547, 22.911], [9.889, 0.802, 19.289], [5.866, 9.864, 19.667], [8.775, 6.271, 19.439], [0.938, 6.3, 21.804], [7.125, 9.702, 17.99], [5.746, 1.2, 17.586], [6.188, 6.294, 21.808], [7.302, 8.046, 21.522], [4.774, 4.545, 21.326], [10.025, 1.046, 21.324], [3.019, 1.334, 17.774], [10.071, 6.299, 23.277], [1.84, 6.126, 17.674], [5.825, 4.344, 17.592], [5.858, 2.788, 19.663], [2.052, 8.05, 21.515], [2.053, 1.049, 21.518], [0.571, 1.458, 17.721], [6.187, 2.792, 21.81], [3.735, 4.537, 15.574], [0.936, 9.799, 21.804], [8.314, 1.302, 18.186], [4.515, 1.106, 19.199], [10.066, 9.799, 23.279], [0.939, 2.798, 21.806], [2.377, 2.799, 23.335], [6.949, 7.889, 14.772], [0.132, 7.058, 17.234], [5.907, 6.241, 19.578], [8.654, 9.678, 19.463], [4.813, 9.795, 23.277], [8.775, 4.543, 22.907], [4.819, 2.795, 23.283], [4.821, 6.299, 23.283], [7.623, 9.795, 23.342], [2.053, 4.548, 21.52], [5.429, 8.382, 17.474], [9.987, 4.649, 19.272], [10.025, 4.544, 21.321], [4.122, 8.244, 15.401], [1.926, 2.817, 18.294], [2.559, 4.984, 12.418], [10.26, 3.023, 13.013], [7.685, 5.778, 16.093], [3.759, 4.623, 13.65], [0.605, 8.366, 15.419], [5.984, 0.977, 15.177], [2.36, 8.447, 14.054], [6.654, 5.277, 13.718], [7.549, 2.492, 16.032], [8.292, 4.065, 18.376], [3.377, 9.76, 19.132], [7.057, 2.711, 17.694], [7.508, 10.25, 16.137], [2.378, 5.903, 15.724], [2.484, 8.325, 16.895], [1.452, 10.63, 15.636], [9.454, 0.8, 16.04], [3.238, 2.864, 19.662], [6.634, 1.238, 11.702], [3.446, 6.405, 18.936], [7.081, 10.338, 13.478]]}, "notes_on_the_results": {"known_limit": "Where our DFT code holds a lanthanide's 4f shell in the core, it uses pslibrary's PAW files with an added f projector. That projector was set by agreement with VASP, so a repeat in VASP isn't wholly independent. "}, "run_times": ["melt and quench of 2 cells with the learned potential PET-MAD, 64 runs (166 atoms): 2,446 to 5,198 s each on 4 vCPUs (AMD EPYC, Intel Xeon).", "r²SCAN relaxation in our DFT code, 127 runs (166 atoms): 114 to 1,018 s each on 16 vCPUs (AMD EPYC, Intel Xeon).", "HSE06 single point in our DFT code, 4 runs (166 atoms): 541 to 1,932 s each on 16 vCPUs (AMD EPYC, Intel Xeon)."]}